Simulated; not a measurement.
{"formula": "InGa3Sn2", "space_group": "Cmmm", "property": "optical response and colour of a metal", "method": {"name": "r²SCAN", "program": "dft", "known_error": "In our tests on 21 metals, its reflectance near 633 nm missed the measured one by 4 percentage points in the median, but by 19 to 28 in copper, TiN and AuAl₂, and in an earlier test by 38 in VN."}, "notes": ["The spectrum is that of independent particles, without local fields or spin–orbit coupling. The free electrons' damping isn't calculated, but taken as 0.1 eV. The transitions between bands are smeared by 0.1 eV, and their lifetimes, which would smooth peaks and dips, are left out.", "A reflectance is a flat surface's at normal incidence, and the colour is that of its mirror reflection in daylight. They and ε are means over polarisations. The film is free-standing and has that mean ε, and the sunlight is AM1.5G. The sphere is far smaller than the wavelength, and a value for a range is a mean over photon energy.", "The lowest plasmon is taken as the first energy at which ε₁ rises through zero with an ε₂ under 2, or under 5 if that zero is sharp. The strongest peak of energy loss can lie far higher. Over 8 eV ε₁ often grazes zero, so the plasmon can be many eV wide, and another zero could have counted. Its energy hasn't been tested against measurement.", "The remaining notes are on the crystal's structure and ground state.", "r²SCAN puts grey tin, the reference for Sn, about 0.1 eV per atom too far below white tin, the metal (against the real difference in Mehl et al., arXiv:2010.07168). So a metal's formation energy can be about 0.1 eV too high for each Sn atom, as our fit to measured intermetallics also finds, with a wide scatter. That changes its energy above the hull only where elemental Sn is a competing phase."], "caution": "The crystal's structure or ground state is in some doubt; see the notes after the results.", "values": {"unscreened_plasma_energy_of_free_electrons_eV": 10.16, "least_unscreened_plasma_energy_over_polarisations_eV": 9.98, "polarisation_of_plasmon_and_onset": "none, as they are those of the mean ε", "lowest_plasmon_eV": 13.0, "interband_onset_eV": null, "reflectance_percent": {"450 nm": 89, "550 nm": 88, "633 nm": 88, "650 nm": 88}, "permittivity_at_633_nm": {"ε1": -45, "ε2": 22}, "interband_ε2": {"0.5 eV": 191, "0.75 eV": 80, "1 eV": 48, "1.25 eV": 40, "1.5 eV": 30, "2 eV": 20, "3 eV": 6.3, "5 eV": 1.2}, "plasmonic_quality_−ε1/ε2_at_633_nm": 2.0, "colour_CIELAB": {"L*": 95, "a*": 0, "b*": -1, "C*": 1}, "sunlight_absorbed_by_an_opaque_piece_percent": 10, "daylight_through_a_10_nm_film_percent": 10, "width_of_hyperbolic_range_eV": 0.0, "absorption_of_a_small_sphere_in_water_um2_per_um3": {"400 to 700 nm": 3.3, "700 to 1350 nm": 0.91}, "mean_interband_ε2_from_800_to_2500_nm": 66}, "structure": {"cell": {"a": 4.762, "b": 14.248, "c": 3.994}, "sites": [["In", "2a", 0, 0, 0], ["Ga", "2c", 0.5, 0, 0.5], ["Ga", "4j", 0, 0.1664, 0.5], ["Sn", "4i", 0, 0.333, 0]], "relaxed_in": "r²SCAN", "starting_structure": "a calculated one from the Alexandria database"}, "ground_state": {"method": "r²SCAN", "program": "dft", "energy_above_hull_meV_per_atom": 178, "magnetic_order": "none"}, "notes_on_the_results": {"notes": ["The free electrons' plasma energy is 10.16 eV (10.3 along a, 10.2 along b and 10.0 along c). With the transitions between bands, the lowest plasmon lies at 13.00 eV, where the mean ε₁ rises through zero and ε₂, with the free electrons' part, is 0.09.", "The mean ε₂ of the transitions between bands is already over 1 at 0.3 eV, the lowest energy that is looked at, so no onset is given. A clear window, in which it stays under 1 just above the plasmon, is looked for only where the plasmon lies under 5 eV.", "At 633 nm, depending on the polarisation, it reflects 90% along a, 90% along b and 83% along c, a contrast of 7 points.", "The absorption of a small sphere of it in water has no strong, clear peak between 0.5 and 5 eV, but rises to 36 μm² per μm³ by 5 eV. The sphere's plasmon needs ε₁ near −3.5 and a small ε₂.", "The remaining notes are on the crystal's structure and ground state.", "Started from a learned potential's guess instead, DFT relaxes the crystal into another form, with space group Cmmm and 22.99 Å³ per atom, which is 14 meV per atom lower, and which the energy above the hull doesn't count."]}, "run_times": {"this_property": ["r²SCAN single point with independent-particle optics (6 atoms, 432 k-points, 216-point k-mesh for the optics, 82 bands, k·p interpolation between the k-points): 84 s on 4 vCPUs (AMD EPYC)."]}}